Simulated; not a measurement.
{"material": "amorphous SiO₂/largely crystalline HfO₂ with an oxide layer of 75% Lu and 25% Ti", "family": "dipole layers between amorphous silica and largely crystalline hafnia", "design": {"dopant": "Lu", "codopant": "Ti", "share": 25}, "added_cations_1e14_per_cm2": {"Lu": 5.44, "Ti": 1.81}, "method": "Learned potentials made this structure. NEP89 quenched the two films, and PET-MAD relaxed them, and then, with every mass set to 25 u, melted the middle of the stack at 5000 K, held it at 3200 K for 4.5 ps, cooled it to 1400 K in 9 ps and then to 100 K, and relaxed it. r²SCAN at 500 eV (PAW, Γ point, dipole correction) then relaxed it for up to 12 steps, towards 0.12 eV/Å. Atoms tagged 0 stayed where the potentials put them, and those tagged 2 moved as one body. The undoped stacks' and crystalline oxides' values were calculated beforehand in the DFT code, with the same PAW files. A threshold shift is the vacuum step of a blank, which is the same stack with a layer of HfO₂, less this stack's.", "check_against_measurements": "This method missed its check: for six elements, differences between mean shifts were 0.32 V off, where 0.25 was allowed and predicting no change gives 0.44. That supports a large change's direction, and not its size. The other quantities are unchecked. No measured shift was compared for Lu. Measured with Ti alone, in other stacks: about +0.25 V for 1 nm of its oxide (Maeng et al., Applied Physics Letters 96, 082905, 2010).", "limits": "There is no silicon channel, gate metal or fixed charge, and the layer was put at the interface by hand. The potentials have no explicit long-range electrostatics. PET-MAD's energies favour large dipoles more than r²SCAN's do, so it probably exaggerates differences between layers. The slab's free faces can set its gap. The melt's height is fixed by an assumed volume for each oxide, which the added thickness mostly repeats.", "note": "This is one small glass. Its step scatters from glass to glass by 0.6 to 1.2 V, depending on the layer, so only the mean of many is a prediction. A state's shares are as the DFT code divides it among the atoms, and another division would give other shares.", "zero_of_the_shifts": "The blank only adds HfO₂ to HfO₂, which should shift nothing, yet its vacuum step lies 0.26 ± 0.05 V from that of the stack with no layer, for an unknown cause. So the zero of these shifts is unsure by about that much, and those from the blank were mostly more negative than the measured ones. This layer's mean shift is negative from the blank and positive from the stack with no layer, so the calculation doesn't show which way it moves a threshold.", "threshold_shift_of_all_cells_V": {"mean": -0.221, "standard_error": 0.071, "cells": 128, "mean_from_the_stack_with_no_layer": 0.044}, "r2SCAN": {"vacuum_step_hafnia_less_silica_eV": 0.507, "slab_gap_eV": 3.75, "highest_filled_state_shares": {"O": 0.96, "Si": 0.0, "Hf": 0.04, "Lu": 0.0, "Ti": 0.0}, "lowest_empty_state_shares": {"O": 0.66, "Si": 0.28, "Hf": 0.0, "Lu": 0.02, "Ti": 0.03}, "threshold_shift_V": -1.392, "largest_force_left_eV_per_angstrom": 0.451, "dopants": {"Lu": {"effective_coordination_number": 5.31, "oxygen_bond_angstrom": 2.242, "share_of_its_oxygens_on_Si": 0.62, "share_of_its_oxygens_on_Hf": 0.46}, "Ti": {"effective_coordination_number": 4.32, "oxygen_bond_angstrom": 1.871, "share_of_its_oxygens_on_Si": 0.5, "share_of_its_oxygens_on_Hf": 0.4}}, "Si_O_Si_bridges": 38, "oxygens_on_one_Si": 18, "O_O_bonds": 0}, "structure_from_the_learned_potentials": {"cell_angstrom": [10.5, 10.5, 29.0], "elements": "O Si O O O O Si O O O Si O O Si O O Si Si Si O O Si O O O Si Si O Si O O O Si O O Si Si O O Si O Si O Si O O O O Si Si O O Si O O Si O O Si O O O O O O O Si O O O Si O O O Hf O O O O O Hf O O Hf O O Hf O O O Hf O O O Hf O O O Hf O Hf O O O O O O O O O O O Hf O O Hf Hf Hf O O Hf O O Hf Hf Hf Hf Hf Hf Hf O O O Hf Hf Hf O O O O O O Hf O Lu O O Ti O O O O O Lu O O Lu O Ti Lu O O Lu O Lu", "tags": "010010001011001101110100101100110100100110001000000100100001011101101111112212221112112212212112212111222112122222112122222121222111111121111212111111111111111111111", "positions_angstrom": [[7.891, 5.193, 6.48], [9.258, 2.252, 10.888], [6.822, 0.282, 8.209], [1.609, 0.13, 8.16], [2.21, 0.837, 10.222], [0.536, 1.276, 6.038], [8.693, 3.921, 7.144], [8.406, 7.182, 8.181], [4.035, 8.068, 15.842], [0.491, 7.145, 8.073], [8.637, 4.984, 10.104], [7.977, 1.814, 9.971], [2.058, 3.404, 5.53], [9.74, 7.282, 9.119], [9.857, 6.083, 10.199], [6.915, 8.852, 10.103], [4.563, 2.6, 8.418], [3.457, 8.597, 12.988], [7.884, 4.64, 15.657], [7.288, 5.671, 10.436], [5.439, 8.671, 7.913], [9.717, 8.724, 11.662], [3.94, 5.146, 5.391], [1.858, 6.798, 5.8], [3.03, 9.316, 11.583], [4.308, 0.776, 6.089], [3.192, 10.002, 10.158], [0.128, 9.706, 12.416], [6.03, 9.64, 9.063], [7.02, 7.79, 6.007], [3.75, 1.664, 12.704], [2.682, 3.891, 11.692], [7.302, 1.797, 8.475], [9.888, 8.627, 10.047], [4.41, 7.724, 5.645], [0.564, 7.515, 6.477], [6.142, 9.547, 14.144], [9.622, 7.086, 5.849], [4.414, 2.258, 5.341], [3.936, 2.944, 11.535], [5.002, 0.059, 14.744], [1.221, 1.483, 8.962], [6.127, 2.892, 8.516], [3.434, 6.524, 6.127], [5.376, 3.598, 11.949], [3.928, 3.719, 7.464], [5.436, 10.142, 5.732], [4.317, 1.161, 7.681], [8.194, 6.815, 6.6], [3.628, 3.622, 5.875], [8.135, 2.38, 7.191], [4.38, 4.966, 14.149], [0.884, 2.815, 6.459], [3.536, 6.479, 7.737], [10.44, 1.893, 9.818], [1.424, 10.497, 6.538], [8.848, 4.271, 8.704], [2.868, 0.084, 5.802], [5.616, 8.594, 6.296], [9.106, 3.888, 11.243], [0.703, 9.109, 6.219], [4.661, 6.98, 10.165], [2.668, 9.599, 14.014], [4.76, 10.314, 9.853], [10.112, 3.799, 6.37], [4.041, 2.58, 9.934], [3.903, 7.488, 8.926], [1.507, 2.741, 7.975], [2.912, 8.736, 9.076], [8.672, 7.705, 12.271], [4.354, 1.513, 14.298], [6.794, 5.834, 13.061], [3.219, 8.443, 19.471], [6.369, 0.635, 19.903], [9.933, 0.583, 22.13], [8.186, 9.967, 21.843], [10.042, 0.978, 20.008], [6.434, 9.645, 23.655], [8.184, 7.243, 21.651], [8.181, 1.994, 21.643], [1.324, 2.509, 16.053], [4.188, 10.383, 17.447], [0.787, 1.165, 17.62], [4.683, 8.497, 23.232], [8.252, 6.149, 17.858], [8.252, 8.674, 18.05], [1.182, 8.499, 23.236], [1.182, 4.72, 21.845], [1.022, 6.506, 17.938], [4.682, 9.968, 21.84], [8.182, 3.244, 23.229], [6.471, 6.052, 20.015], [8.183, 4.718, 21.843], [4.294, 5.79, 17.801], [8.014, 7.301, 19.521], [2.934, 1.952, 23.599], [2.937, 7.203, 23.608], [9.782, 6.221, 19.948], [6.433, 5.832, 22.134], [1.611, 9.278, 16.595], [8.01, 7.616, 16.377], [7.936, 3.786, 14.2], [4.68, 4.72, 21.844], [6.43, 7.204, 23.603], [6.432, 1.952, 23.597], [0.521, 4.321, 16.731], [9.75, 8.386, 15.929], [4.679, 7.244, 21.648], [2.81, 5.874, 19.934], [4.68, 1.994, 21.643], [9.929, 1.951, 23.602], [1.182, 9.969, 21.842], [2.932, 0.583, 22.128], [1.179, 7.246, 21.653], [8.505, 3.692, 16.74], [8.194, 1.458, 19.348], [8.184, 8.496, 23.234], [9.602, 4.602, 18.345], [2.931, 9.645, 23.656], [1.179, 1.996, 21.646], [4.681, 3.244, 23.229], [9.934, 9.643, 23.659], [9.93, 7.201, 23.611], [1.346, 7.602, 19.584], [9.932, 5.834, 22.137], [1.351, 1.883, 19.407], [1.181, 3.247, 23.231], [6.434, 0.581, 22.128], [2.931, 5.835, 22.136], [10.163, 9.908, 17.367], [2.947, 0.741, 19.975], [0.861, 3.85, 19.252], [8.632, 0.736, 17.57], [2.323, 4.866, 17.998], [4.468, 6.181, 15.808], [4.609, 10.125, 19.291], [6.432, 4.393, 23.657], [5.848, 8.444, 19.208], [6.439, 5.38, 15.819], [8.482, 3.36, 19.287], [2.656, 2.948, 17.636], [9.932, 4.392, 23.659], [4.659, 6.876, 19.512], [2.931, 4.393, 23.659], [8.562, 1.57, 14.265], [10.486, 1.081, 15.049], [5.535, 2.569, 14.512], [3.215, 9.704, 16.005], [8.869, 5.957, 15.289], [7.375, 10.454, 13.678], [9.526, 1.659, 12.349], [2.559, 5.558, 15.877], [1.427, 3.088, 14.139], [0.613, 6.611, 15.732], [6.654, 8.432, 15.201], [0.44, 6.015, 13.686], [2.295, 5.014, 13.403], [5.2, 8.732, 12.996], [5.92, 4.274, 13.544], [8.984, 5.641, 13.053], [2.973, 1.344, 15.214], [0.158, 9.025, 19.067], [6.351, 7.273, 11.442], [3.108, 7.068, 13.102], [1.343, 0.874, 13.346]]}, "structure_after_r2SCAN": {"cell_angstrom": [10.5, 10.5, 29.0], "elements": "O Si O O O O Si O O O Si O O Si O O Si Si Si O O Si O O O Si Si O Si O O O Si O O Si Si O O Si O Si O Si O O O O Si Si O O Si O O Si O O Si O O O O O O O Si O O O Si O O O Hf O O O O O Hf O O Hf O O Hf O O O Hf O O O Hf O O O Hf O Hf O O O O O O O O O O O Hf O O Hf Hf Hf O O Hf O O Hf Hf Hf Hf Hf Hf Hf O O O Hf Hf Hf O O O O O O Hf O Lu O O Ti O O O O O Lu O O Lu O Ti Lu O O Lu O Lu", "tags": "010010001011001101110100101100110100100110001000000100100001011101101111112212221112112212212112212111222112122222112122222121222111111121111212111111111111111111111", "positions_angstrom": [[7.891, 5.193, 6.48], [9.235, 2.19, 10.92], [6.822, 0.282, 8.209], [1.609, 0.13, 8.16], [2.197, 0.791, 10.223], [0.536, 1.276, 6.038], [8.693, 3.921, 7.144], [8.406, 7.182, 8.181], [3.564, 8.273, 15.773], [0.491, 7.145, 8.073], [8.775, 4.941, 10.141], [7.958, 1.817, 9.967], [2.058, 3.404, 5.53], [9.74, 7.282, 9.119], [9.964, 6.065, 10.156], [6.963, 8.867, 10.055], [4.563, 2.6, 8.418], [3.382, 8.712, 12.905], [7.526, 4.811, 15.416], [7.52, 5.688, 10.713], [5.439, 8.671, 7.913], [9.598, 8.724, 11.658], [3.94, 5.146, 5.391], [1.858, 6.798, 5.8], [2.921, 9.014, 11.375], [4.308, 0.776, 6.089], [3.159, 9.956, 10.097], [0.068, 9.636, 12.415], [6.03, 9.64, 9.063], [7.02, 7.79, 6.007], [3.672, 1.795, 12.547], [2.552, 4.015, 11.536], [7.302, 1.797, 8.475], [9.837, 8.609, 10.055], [4.41, 7.724, 5.645], [0.564, 7.515, 6.477], [5.932, 9.666, 14.114], [9.622, 7.086, 5.849], [4.414, 2.258, 5.341], [3.817, 3.069, 11.433], [4.739, 0.166, 14.635], [1.221, 1.483, 8.962], [6.127, 2.892, 8.516], [3.434, 6.524, 6.127], [5.264, 3.733, 11.77], [3.928, 3.719, 7.464], [5.436, 10.142, 5.732], [4.317, 1.161, 7.681], [8.194, 6.815, 6.6], [3.628, 3.622, 5.875], [8.135, 2.38, 7.191], [4.012, 4.831, 13.952], [0.884, 2.815, 6.459], [3.536, 6.479, 7.737], [10.422, 1.823, 9.822], [1.424, 10.497, 6.538], [8.848, 4.271, 8.704], [2.868, 0.084, 5.802], [5.616, 8.594, 6.296], [9.252, 3.826, 11.222], [0.703, 9.109, 6.219], [4.673, 6.986, 10.107], [2.5, 9.769, 13.751], [4.748, 10.271, 9.872], [10.112, 3.799, 6.37], [3.934, 2.584, 9.87], [3.925, 7.518, 8.874], [1.507, 2.741, 7.975], [2.94, 8.769, 8.911], [8.428, 7.852, 12.255], [4.18, 1.657, 14.139], [6.435, 6.026, 13.065], [2.843, 8.669, 19.108], [6.002, 0.888, 19.53], [9.512, 0.816, 21.762], [7.764, 10.2, 21.475], [9.59, 1.182, 19.604], [6.012, 9.878, 23.286], [7.763, 7.477, 21.283], [7.759, 2.227, 21.275], [1.122, 2.671, 15.87], [3.884, 10.689, 17.198], [0.508, 1.409, 17.381], [4.261, 8.731, 22.864], [7.838, 6.331, 17.534], [7.984, 8.904, 17.757], [0.76, 8.732, 22.867], [0.76, 4.954, 21.477], [0.656, 6.771, 17.44], [4.261, 10.201, 21.472], [7.76, 3.478, 22.861], [6.042, 6.257, 19.655], [7.762, 4.952, 21.475], [3.946, 6.076, 17.376], [7.572, 7.518, 19.176], [2.512, 2.185, 23.231], [2.516, 7.437, 23.24], [9.443, 6.506, 19.559], [6.011, 6.066, 21.766], [1.251, 9.571, 16.13], [7.815, 7.812, 16.101], [7.682, 3.951, 13.958], [4.259, 4.953, 21.476], [6.008, 7.438, 23.234], [6.01, 2.186, 23.229], [0.219, 4.344, 16.485], [9.452, 8.687, 15.563], [4.257, 7.478, 21.28], [2.42, 6.115, 19.534], [4.259, 2.227, 21.275], [9.507, 2.184, 23.234], [0.76, 10.202, 21.474], [2.51, 0.816, 21.76], [0.758, 7.48, 21.285], [8.192, 3.784, 16.409], [7.794, 1.735, 18.928], [7.762, 8.73, 22.866], [9.338, 4.852, 17.96], [2.51, 9.878, 23.287], [0.757, 2.229, 21.277], [4.26, 3.478, 22.861], [9.513, 9.877, 23.29], [9.508, 7.435, 23.243], [0.934, 7.801, 19.186], [9.51, 6.068, 21.769], [0.942, 2.138, 19.168], [0.759, 3.48, 22.863], [6.013, 0.815, 21.759], [2.51, 6.068, 21.768], [9.861, 10.241, 16.948], [2.545, 0.983, 19.64], [0.566, 4.102, 18.936], [8.212, 1.062, 16.997], [2.016, 5.114, 17.595], [4.162, 6.385, 15.335], [4.236, 10.336, 19.04], [6.01, 4.626, 23.289], [5.512, 8.669, 18.892], [6.004, 5.321, 15.564], [8.23, 3.596, 18.936], [2.483, 3.237, 17.278], [9.51, 4.625, 23.291], [4.259, 7.108, 19.11], [2.509, 4.626, 23.291], [8.145, 1.797, 14.717], [10.204, 1.148, 15.012], [5.456, 2.601, 14.379], [3.004, 9.965, 15.785], [8.492, 6.118, 15.061], [7.222, 10.559, 13.882], [9.39, 1.565, 12.366], [2.23, 5.734, 15.518], [1.048, 3.188, 13.89], [0.824, 7.523, 15.306], [6.189, 8.402, 15.105], [0.236, 6.392, 13.436], [1.926, 5.038, 13.277], [5.09, 8.956, 12.83], [5.669, 4.37, 13.424], [8.766, 5.746, 12.952], [2.765, 1.545, 14.983], [-0.034, 9.329, 18.606], [6.297, 7.357, 11.426], [3.205, 7.197, 13.404], [0.922, 0.987, 13.253]]}, "run_times": ["melt and quench of 2 cells with the learned potential PET-MAD, 64 runs (165 atoms): 2,186 to 5,502 s each on 4 vCPUs (AMD EPYC, Intel Xeon).", "r²SCAN relaxation, 128 runs (165 atoms): 105 to 862 s each on 16 vCPUs (AMD EPYC, Intel Xeon).", "HSE06 single point, 4 runs (165 atoms): 472 to 562 s each on 16 vCPUs (AMD EPYC)."]}